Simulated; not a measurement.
{"material": "BiScO₃/SrSnO₃ on SrSnO₃(001)", "family": "junctions of perovskite oxides", "design": {"substrate": "SrSnO3", "face": "001", "first": "BiScO3", "second": "SrSnO3"}, "junction": "BiScO₃/SrSnO₃ on SrSnO₃(001)", "structure": "perovskite", "substrate": "SrSnO₃", "face": "(001)", "method": {"program": "dft", "version": "0.2.0 for most permittivities and relaxations of superlattices", "settings": "PAW at 520 eV. Each layer is relaxed in r²SCAN as a strained bulk crystal. Its band edges are those of a dielectric-dependent hybrid, which is PBE0 with its share of exact exchange set once to the inverse of the layer's electronic permittivity in r²SCAN. r²SCAN adds the shifts from a finer k-mesh and from spin–orbit coupling. The potentials at the atoms of an r²SCAN superlattice line up the two layers, whose middles are held while the interfaces relax, and the barriers are the mean of its two interfaces'."}, "check_against_measurements": {"summary": "The barrier for holes was compared with five measured junctions (Schafranek et al., 2011; Treske et al., 2015; Baniecki et al., 2017; Kim et al., 2019; Hoffmann et al., 2026), which are too few for a verdict. Two of the five are photoemission values that their authors think 0.3 and 0.4 eV too small, and two more junctions were left out since laboratories disagree. Its mean error was 0.58 eV in a value, more than the measured values' mean size of 0.34 eV, and 0.43 eV in a change between two junctions, which beats predicting no change (0.73 eV) only through one of the five. Two barriers calculated as 1.1 eV were measured as 0.16 and 0.30 eV, and one calculated as −0.54 eV as 0.15 eV. HSE06, which hadn't been chosen beforehand, did better on the same five, with 0.37 eV in a value and 0.16 eV in a change. The barrier for electrons did worse than predicting no change, with a mean error of 1.2 eV on six junctions, whose values were derived from valence offsets and gaps, or from tunnelling fits that their authors call underestimates (Kim et al., 2017 and 2019; Cho et al., 2021). Alloys and the gaps are unchecked.", "properties": {"barrier for holes": {"bar": "missed, with too few cases, an error in a change of 0.43 eV, against a bar of 0.35 and 0.73 for predicting no change, and an error in a value of 0.58 eV, against a bar of 0.17", "least_change_taken_as_resolved": "0.75 eV"}}, "failed": {"barrier for electrons": "an error in a change of 0.83 eV, against a bar of 0.13 and 0.27 for predicting no change"}}, "warnings": "An alloy is one small ordered cell, the interfaces are undoped, and the atoms don't vibrate. Whether a layer could be grown, or would relax its strain, separate or take another structure, is untested. Each bulk layer keeps a centre of inversion, so a ferroelectric is calculated unpolarised. The superlattice's free planes can polarise. In five junctions with a titanate, barring their moves in the plane changed the r²SCAN line-up by up to 0.05 eV. Relaxed in the DFT code's r²SCAN, eleven alloys' lattice constants lay from 0.1% below to 0.8% above the interpolated ones, so an alloy's strains can be out by that much. Two B cations in equal amounts are in rock-salt order, whose gap may be far from a random alloy's. The layers share an AO plane at one interface and a BO₂ plane at the other, and the barriers are the mean of the two. Those planes leave no charge even where the cations' valences differ, so any electron gas is left out.", "definitions": "The barrier for electrons is the second layer's conduction edge less the first's, and that for holes is the first's valence edge less the second's. Of the four methods, the last is the result, and the only one that the check against measurements speaks of. The substrate only sets the lattice in the plane. Strain is positive under tension, against a lattice that in an alloy is interpolated linearly between calculated ones.", "barriers_from_the_first_layer_into_the_second_eV": {"r²SCAN": {"electrons": -1.21, "holes": 0.612}, "HSE06": {"electrons": -1.302, "holes": 0.985}, "dielectric-dependent hybrid": {"electrons": -1.074, "holes": 1.389}, "that hybrid with spin–orbit coupling": {"electrons": -0.547, "holes": 1.36}}, "calculated_alignment": "staggered (type II)", "layers": [{"material": "BiScO₃", "is_an_ordered_model_of_an_alloy": false, "strains_along_the_cell_vectors_in_the_plane_percent": [0.46, 0.46], "principal_strains_in_the_plane_percent": [0.46, 0.46], "strain_along_the_growth_percent": -0.57, "mean_bonds_A": {"Sc–O": 2.125}, "mean_B_O_B_angles_degrees": {"in the plane": 143.8, "across the plane": 142.2}, "electronic_permittivity_r2scan": 6.05, "share_of_exact_exchange": 0.165, "orbitals_of_the_edges_r2scan": {"valence": {"O 2p": 0.792, "Sc 4s": 0.006, "Sc 3d": 0.019, "Bi 6s": 0.154, "Bi 6p": 0.024}, "conduction": {"O 2s": 0.135, "O 2p": 0.121, "Sc 3s": 0.005, "Sc 4s": 0.015, "Sc 3d": 0.197, "Bi 6p": 0.527}}, "gap_eV": {"r²SCAN": 3.228, "HSE06": 3.859, "dielectric-dependent hybrid": 3.962, "that hybrid with spin–orbit coupling": 3.468}, "structure_before_relaxing_A": {"symbols": ["O", "O", "O", "O", "O", "O", "O", "O", "O", "O", "O", "O", "Sc", "Sc", "Sc", "Sc", "Bi", "Bi", "Bi", "Bi"], "cell": [[5.723, 0.0, 0.0], [0.0, 5.723, 0.0], [0.0, 0.0, 8.035018]], "positions": [[1.287675, 1.573825, -0.20087], [4.149175, 1.287675, 0.20087], [1.573825, 4.435325, -0.20087], [4.435325, 4.149175, 0.20087], [0.286158, 0.0, 2.008754], [2.575342, 2.8615, 2.008754], [1.287675, 1.573825, 4.218379], [4.149175, 1.287675, 3.816639], [1.573825, 4.435325, 4.218379], [4.435325, 4.149175, 3.816639], [-0.286158, 0.0, 6.026263], [3.147658, 2.8615, 6.026263], [0.0, 0.0, 0.0], [2.8615, 2.8615, 0.0], [0.0, 0.0, 4.017509], [2.8615, 2.8615, 4.017509], [2.8615, 0.0, 2.008754], [0.0, 2.8615, 2.008754], [2.8615, 0.0, 6.026263], [0.0, 2.8615, 6.026263]]}, "structure_after_relaxing_A": {"symbols": ["O", "O", "O", "O", "O", "O", "O", "O", "O", "O", "O", "O", "Sc", "Sc", "Sc", "Sc", "Bi", "Bi", "Bi", "Bi"], "cell": [[5.723, 0.0, 0.0], [0.0, 5.723, 0.0], [0.0, 0.0, 8.011165]], "positions": [[1.073572, 1.764365, 7.564349], [3.935072, 1.097135, 0.446816], [1.787928, 4.625865, 7.564349], [4.649428, 3.958635, 0.446816], [0.661259, 0.180367, 2.002791], [2.200241, 3.041867, 2.002791], [1.073572, 1.764365, 4.452399], [3.935072, 1.097135, 3.558766], [1.787928, 4.625865, 4.452399], [4.649428, 3.958635, 3.558766], [5.061741, -0.180367, 6.008374], [3.522759, 2.681133, 6.008374], [0.0, 0.0, -0.0], [2.8615, 2.8615, -0.0], [0.0, 0.0, 4.005582], [2.8615, 2.8615, 4.005582], [2.902888, -0.199423, 2.002791], [-0.041388, 2.662077, 2.002791], [2.820112, 0.199423, 6.008374], [0.041388, 3.060923, 6.008374]]}}, {"material": "SrSnO₃", "is_an_ordered_model_of_an_alloy": false, "strains_along_the_cell_vectors_in_the_plane_percent": [0.0, 0.0], "principal_strains_in_the_plane_percent": [0.0, 0.0], "strain_along_the_growth_percent": -0.06, "mean_bonds_A": {"Sn–O": 2.06}, "mean_B_O_B_angles_degrees": {"in the plane": 158.3, "across the plane": 158.1}, "electronic_permittivity_r2scan": 3.98, "share_of_exact_exchange": 0.251, "orbitals_of_the_edges_r2scan": {"valence": {"O 2p": 0.992, "Sr 4p": 0.006}, "conduction": {"O 2s": 0.236, "O 2p": 0.208, "Sn 5s": 0.456, "Sr 4s": 0.007, "Sr 5s": 0.092}}, "gap_eV": {"r²SCAN": 2.631, "HSE06": 3.542, "dielectric-dependent hybrid": 4.276, "that hybrid with spin–orbit coupling": 4.281}, "structure_before_relaxing_A": {"symbols": ["O", "O", "O", "O", "O", "O", "O", "O", "O", "O", "O", "O", "Sn", "Sn", "Sn", "Sn", "Sr", "Sr", "Sr", "Sr"], "cell": [[5.723, 0.0, 0.0], [0.0, 5.723, 0.0], [0.0, 0.0, 8.094]], "positions": [[1.287675, 1.573825, -0.202339], [4.149175, 1.287675, 0.202339], [1.573825, 4.435325, -0.202339], [4.435325, 4.149175, 0.202339], [0.286166, 0.0, 2.0235], [2.575334, 2.8615, 2.0235], [1.287675, 1.573825, 4.249339], [4.149175, 1.287675, 3.844661], [1.573825, 4.435325, 4.249339], [4.435325, 4.149175, 3.844661], [-0.286166, 0.0, 6.0705], [3.147666, 2.8615, 6.0705], [0.0, 0.0, 0.0], [2.8615, 2.8615, 0.0], [0.0, 0.0, 4.047], [2.8615, 2.8615, 4.047], [2.8615, 0.0, 2.0235], [0.0, 2.8615, 2.0235], [2.8615, 0.0, 6.0705], [0.0, 2.8615, 6.0705]]}, "structure_after_relaxing_A": {"symbols": ["O", "O", "O", "O", "O", "O", "O", "O", "O", "O", "O", "O", "Sn", "Sn", "Sn", "Sn", "Sr", "Sr", "Sr", "Sr"], "cell": [[5.723, 0.0, 0.0], [0.0, 5.723, 0.0], [0.0, 0.0, 8.089537]], "positions": [[1.243903, 1.615774, 7.803698], [4.105403, 1.245726, 0.285839], [1.617597, 4.477274, 7.803698], [4.479097, 4.107226, 0.285839], [0.38416, 0.076092, 2.022384], [2.47734, 2.937592, 2.022384], [1.243903, 1.615774, 4.330608], [4.105403, 1.245726, 3.758929], [1.617597, 4.477274, 4.330608], [4.479097, 4.107226, 3.758929], [5.33884, -0.076092, 6.067153], [3.24566, 2.785408, 6.067153], [0.0, 0.0, -0.0], [2.8615, 2.8615, -0.0], [-0.0, 0.0, 4.044769], [2.8615, 2.8615, 4.044769], [2.892675, -0.151391, 2.022384], [-0.031175, 2.710109, 2.022384], [2.830325, 0.151391, 6.067153], [0.031175, 3.012891, 6.067153]]}}], "superlattice": {"thicknesses_A": {"BiScO₃": 22.0, "SrSnO₃": 26.3}, "atoms_held": [1, 3, 6, 8, 11, 14, 17, 20, 23, 26, 29, 31, 34, 36, 39, 42, 45, 48, 51, 53, 56, 59, 63, 66, 70, 73, 76, 79, 82, 85, 89, 92, 95, 98, 102, 105, 108, 111, 115, 118], "structure_before_relaxing_A": {"symbols": ["O", "O", "O", "O", "O", "O", "O", "O", "O", "O", "O", "O", "O", "O", "O", "O", "O", "O", "O", "O", "O", "O", "O", "O", "O", "O", "O", "O", "O", "O", "O", "O", "O", "Sc", "Sc", "Sc", "Sc", "Sc", "Sc", "Sc", "Sc", "Sc", "Sc", "Sc", "Bi", "Bi", "Bi", "Bi", "Bi", "Bi", "Bi", "Bi", "Bi", "Bi", "Bi", "O", "O", "O", "O", "O", "O", "O", "O", "O", "O", "O", "O", "O", "O", "O", "O", "O", "O", "O", "O", "O", "O", "O", "O", "O", "O", "O", "O", "O", "O", "O", "O", "O", "O", "O", "O", "O", "O", "O", "Sn", "Sn", "Sn", "Sn", "Sn", "Sn", "Sn", "Sn", "Sn", "Sn", "Sn", "Sn", "Sn", "Sr", "Sr", "Sr", "Sr", "Sr", "Sr", "Sr", "Sr", "Sr", "Sr", "Sr", "Sr", "Sr"], "cell": [[5.723, 0.0, 0.0], [0.0, 5.723, 0.0], [0.0, 0.0, 48.321699]], "positions": [[1.073572, 1.764365, 47.874883], [1.073572, 1.764365, 7.564349], [1.073572, 1.764365, 15.575514], [3.935072, 1.097135, 8.457981], [3.935072, 1.097135, 16.469146], [1.787928, 4.625865, 47.874883], [1.787928, 4.625865, 7.564349], [1.787928, 4.625865, 15.575514], [4.649428, 3.958635, 8.457981], [4.649428, 3.958635, 16.469146], [0.661259, 0.180367, 2.002791], [0.661259, 0.180367, 10.013956], [0.661259, 0.180367, 18.025121], [2.200241, 3.041867, 2.002791], [2.200241, 3.041867, 10.013956], [2.200241, 3.041867, 18.025121], [1.073572, 1.764365, 4.452399], [1.073572, 1.764365, 12.463564], [1.073572, 1.764365, 20.474729], [3.935072, 1.097135, 3.558766], [3.935072, 1.097135, 11.569931], [3.935072, 1.097135, 19.581096], [1.787928, 4.625865, 4.452399], [1.787928, 4.625865, 12.463564], [1.787928, 4.625865, 20.474729], [4.649428, 3.958635, 3.558766], [4.649428, 3.958635, 11.569931], [4.649428, 3.958635, 19.581096], [5.061741, 5.542633, 6.008374], [5.061741, 5.542633, 14.019539], [3.522759, 2.681133, 6.008374], [3.522759, 2.681133, 14.019539], [3.522759, 2.681133, 22.030704], [0.0, 0.0, 0.0], [0.0, 0.0, 8.011165], [0.0, 0.0, 16.02233], [2.8615, 2.8615, 8.011165], [2.8615, 2.8615, 16.02233], [0.0, 0.0, 4.005582], [0.0, 0.0, 12.016747], [0.0, 0.0, 20.027912], [2.8615, 2.8615, 4.005582], [2.8615, 2.8615, 12.016747], [2.8615, 2.8615, 20.027912], [2.902888, 5.523577, 2.002791], [2.902888, 5.523577, 10.013956], [2.902888, 5.523577, 18.025121], [5.681612, 2.662077, 2.002791], [5.681612, 2.662077, 10.013956], [5.681612, 2.662077, 18.025121], [2.820112, 0.199423, 6.008374], [2.820112, 0.199423, 14.019539], [0.041388, 3.060923, 6.008374], [0.041388, 3.060923, 14.019539], [0.041388, 3.060923, 22.030704], [1.243903, 1.615774, 23.767249], [1.243903, 1.615774, 31.856786], [1.243903, 1.615774, 39.946323], [4.105403, 1.245726, 24.338927], [4.105403, 1.245726, 32.428464], [4.105403, 1.245726, 40.518001], [4.105403, 1.245726, 0.285839], [1.617597, 4.477274, 23.767249], [1.617597, 4.477274, 31.856786], [1.617597, 4.477274, 39.946323], [4.479097, 4.107226, 24.338927], [4.479097, 4.107226, 32.428464], [4.479097, 4.107226, 40.518001], [4.479097, 4.107226, 0.285839], [0.38416, 0.076092, 26.075472], [0.38416, 0.076092, 34.165009], [0.38416, 0.076092, 42.254546], [2.47734, 2.937592, 26.075472], [2.47734, 2.937592, 34.165009], [2.47734, 2.937592, 42.254546], [1.243903, 1.615774, 28.383696], [1.243903, 1.615774, 36.473233], [1.243903, 1.615774, 44.56277], [4.105403, 1.245726, 27.812017], [4.105403, 1.245726, 35.901554], [4.105403, 1.245726, 43.991091], [1.617597, 4.477274, 28.383696], [1.617597, 4.477274, 36.473233], [1.617597, 4.477274, 44.56277], [4.479097, 4.107226, 27.812017], [4.479097, 4.107226, 35.901554], [4.479097, 4.107226, 43.991091], [5.33884, 5.646908, 22.030704], [5.33884, 5.646908, 30.120241], [5.33884, 5.646908, 38.209778], [5.33884, 5.646908, 46.299315], [3.24566, 2.785408, 30.120241], [3.24566, 2.785408, 38.209778], [3.24566, 2.785408, 46.299315], [0.0, -0.0, 24.053088], [0.0, -0.0, 32.142625], [0.0, -0.0, 40.232162], [2.8615, 2.8615, 24.053088], [2.8615, 2.8615, 32.142625], [2.8615, 2.8615, 40.232162], [2.8615, 2.8615, -0.0], [0.0, -0.0, 28.097857], [0.0, -0.0, 36.187394], [0.0, -0.0, 44.276931], [2.8615, 2.8615, 28.097857], [2.8615, 2.8615, 36.187394], [2.8615, 2.8615, 44.276931], [2.892675, 5.571609, 26.075472], [2.892675, 5.571609, 34.165009], [2.892675, 5.571609, 42.254546], [5.691825, 2.710109, 26.075472], [5.691825, 2.710109, 34.165009], [5.691825, 2.710109, 42.254546], [2.830325, 0.151391, 22.030704], [2.830325, 0.151391, 30.120241], [2.830325, 0.151391, 38.209778], [2.830325, 0.151391, 46.299315], [0.031175, 3.012891, 30.120241], [0.031175, 3.012891, 38.209778], [0.031175, 3.012891, 46.299315]]}, "structure_after_relaxing_A": {"symbols": ["O", "O", "O", "O", "O", "O", "O", "O", "O", "O", "O", "O", "O", "O", "O", "O", "O", "O", "O", "O", "O", "O", "O", "O", "O", "O", "O", "O", "O", "O", "O", "O", "O", "Sc", "Sc", "Sc", "Sc", "Sc", "Sc", "Sc", "Sc", "Sc", "Sc", "Sc", "Bi", "Bi", "Bi", "Bi", "Bi", "Bi", "Bi", "Bi", "Bi", "Bi", "Bi", "O", "O", "O", "O", "O", "O", "O", "O", "O", "O", "O", "O", "O", "O", "O", "O", "O", "O", "O", "O", "O", "O", "O", "O", "O", "O", "O", "O", "O", "O", "O", "O", "O", "O", "O", "O", "O", "O", "O", "Sn", "Sn", "Sn", "Sn", "Sn", "Sn", "Sn", "Sn", "Sn", "Sn", "Sn", "Sn", "Sn", "Sr", "Sr", "Sr", "Sr", "Sr", "Sr", "Sr", "Sr", "Sr", "Sr", "Sr", "Sr", "Sr"], "cell": [[5.723, 0.0, 0.0], [0.0, 5.723, 0.0], [0.0, 0.0, 48.321699]], "positions": [[1.145887, 1.737685, 48.03871], [1.073572, 1.764365, 7.564349], [1.058325, 1.772373, 15.58186], [3.935072, 1.097135, 8.457981], [3.915924, 1.08689, 16.471044], [1.741916, 4.579151, 48.047242], [1.787928, 4.625865, 7.564349], [1.779122, 4.627744, 15.573213], [4.649428, 3.958635, 8.457981], [4.642003, 3.969206, 16.49233], [0.625151, 0.21302, 2.030248], [0.661259, 0.180367, 10.013956], [0.652993, 0.227032, 18.010435], [2.249225, 3.025988, 2.013731], [2.200241, 3.041867, 10.013956], [2.214065, 2.994433, 18.007722], [1.075954, 1.77231, 4.440092], [1.073572, 1.764365, 12.463564], [1.065266, 1.748867, 20.397903], [3.957794, 1.112593, 3.534728], [3.935072, 1.097135, 11.569931], [3.904549, 1.058145, 19.602675], [1.805443, 4.635642, 4.431029], [1.787928, 4.625865, 12.463564], [1.623808, 4.494647, 20.434522], [4.657153, 3.950718, 3.57492], [4.649428, 3.958635, 11.569931], [4.675489, 3.889542, 19.762222], [5.056571, 5.550638, 6.014044], [5.061741, 5.542633, 14.019539], [3.528973, 2.677542, 6.013389], [3.522759, 2.681133, 14.019539], [3.39741, 2.760467, 22.053662], [0.050771, -0.001419, -0.03376], [0.0, 0.0, 8.011165], [-0.008573, -0.009126, 16.012423], [2.8615, 2.8615, 8.011165], [2.872167, 2.875845, 16.023801], [-0.016427, -0.010659, 4.010787], [0.0, 0.0, 12.016747], [0.014671, 0.014812, 20.033927], [2.892113, 2.865946, 4.018675], [2.8615, 2.8615, 12.016747], [2.815278, 2.859459, 20.035867], [2.862774, 5.533783, 1.979265], [2.902888, 5.523577, 10.013956], [2.898214, 5.564947, 18.019996], [5.682884, 2.606401, 1.978998], [5.681612, 2.662077, 10.013956], [5.731053, 2.631778, 18.060257], [2.814584, 0.196395, 6.009099], [2.820112, 0.199423, 14.019539], [0.047461, 3.053186, 5.994424], [0.041388, 3.060923, 14.019539], [0.023097, 3.192244, 21.859868], [1.238159, 1.630276, 23.689428], [1.243903, 1.615774, 31.856786], [1.244278, 1.615431, 39.947195], [4.095182, 1.24545, 24.398641], [4.105403, 1.245726, 32.428464], [4.10728, 1.249505, 40.517725], [3.964951, 1.175464, 0.421879], [1.609529, 4.471639, 23.745023], [1.617597, 4.477274, 31.856786], [1.615835, 4.478123, 39.945487], [4.451349, 4.141622, 24.429749], [4.479097, 4.107226, 32.428464], [4.476578, 4.110976, 40.51663], [4.548993, 3.988288, 0.40042], [0.41315, 0.10161, 26.075978], [0.38416, 0.076092, 34.165009], [0.384819, 0.076949, 42.257476], [2.453839, 2.929228, 26.077115], [2.47734, 2.937592, 34.165009], [2.471662, 2.942894, 42.24993], [1.25321, 1.610011, 28.401541], [1.243903, 1.615774, 36.473233], [1.254677, 1.617243, 44.562271], [4.115504, 1.25245, 27.818744], [4.105403, 1.245726, 35.901554], [4.107656, 1.257754, 43.975214], [1.61707, 4.474631, 28.386993], [1.617597, 4.477274, 36.473233], [1.6199, 4.475055, 44.566316], [4.477538, 4.11386, 27.810707], [4.479097, 4.107226, 35.901554], [4.473819, 4.111001, 43.977936], [5.2762, 5.540274, 22.063049], [5.339242, 5.644705, 30.121421], [5.33884, 5.646908, 38.209778], [5.34148, 5.64168, 46.289014], [3.248258, 2.789356, 30.1213], [3.24566, 2.785408, 38.209778], [3.275286, 2.765, 46.309382], [-0.017673, 0.013466, 24.066016], [0.0, 0.0, 32.142625], [-0.000434, 0.001044, 40.231835], [2.879405, 2.865855, 24.057571], [2.8615, 2.8615, 32.142625], [2.86065, 2.863192, 40.230225], [2.821865, 2.869987, -0.002395], [0.00623, 0.002746, 28.09928], [0.0, 0.0, 36.187394], [-0.004965, 0.005887, 44.2801], [2.861191, 2.859743, 28.097799], [2.8615, 2.8615, 36.187394], [2.865709, 2.866644, 44.26981], [2.901133, 5.56221, 26.103865], [2.892675, 5.571609, 34.165009], [2.891035, 5.574572, 42.246286], [5.687774, 2.712911, 26.077373], [5.691825, 2.710109, 34.165009], [5.691102, 2.711817, 42.245275], [2.804281, 0.199391, 22.06353], [2.832515, 0.151015, 30.122951], [2.830325, 0.151391, 38.209778], [2.841703, 0.176504, 46.259934], [0.031161, 3.013402, 30.120875], [0.031175, 3.012891, 38.209778], [0.035553, 3.044616, 46.258124]]}}, "run_times": ["r²SCAN relaxation of a strained layer in the DFT code, 4 runs (20 atoms): 24 to 68 s each on 16 vCPUs (AMD EPYC, Intel Xeon).", "r²SCAN bands and permittivity of a strained layer in the DFT code, 2 runs (20 atoms): 63 to 106 s each on 16 vCPUs (AMD EPYC, Intel Xeon).", "r²SCAN, HSE06, dielectric-dependent hybrid and spin–orbit levels of a strained layer in the DFT code, 2 runs (20 atoms): 184 to 373 s each on 16 vCPUs (Intel Xeon).", "r²SCAN relaxation of the superlattice (120 atoms): 264 s on 16 vCPUs (AMD EPYC)."]}